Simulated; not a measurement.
{"formula": "NiTa2O6", "space_group": "P4_2/mnm", "property": "sound speeds, the Debye temperature, and rough estimates of the thermal conductivity", "method": {"name": "Christoffel's equation for sound, starting from the crystal as relaxed in BEEF-vdW", "program": "VASP 6.6.1", "run_in": "BEEF-vdW", "by_quantity": ["Debye temperature, longitudinal speed of sound, transverse speed of sound: BEEF-vdW, from the elastic constants"], "in_general": "The elastic constants, from strained cells in the ground state's own method, give the speeds and the Debye temperature. Cahill's model gives the conductivity of a glass, and Slack's formula a rough one for the crystal, with no scattering calculated and the anharmonicity guessed from Poisson's ratio. In our test on 51 measured crystals, with r²SCAN's elastic constants, Slack's was typically off by a factor of 2.6, either way. The ground state's own program gives the stresses. Our own scripts fit the elastic constants to them, and apply the published formulas."}, "structure": {"cell": {"a": 4.793, "c": 9.17}, "sites": [["Ni", "2a", 0, 0, 0], ["Ta", "4e", 0, 0, 0.3309], ["O", "4f", 0.3111, 0.3111, 0], ["O", "8j", 0.2965, 0.2965, 0.3246]], "relaxed_in": "BEEF-vdW", "starting_structure": "a measured one from the Crystallography Open Database"}, "values": {"longitudinal_sound_speed_of_a_polycrystal_in_km/s": 5.92, "shear_sound_speed_of_a_polycrystal_in_km/s": 3.19, "Debye_mean_of_the_sound_speeds_in_km/s": 3.48, "highest_sound_speed_in_any_direction_in_km/s": 6.59, "lowest_sound_speed_in_any_direction_in_km/s": 2.3, "acoustic_impedance_of_a_polycrystal_in_MRayl": 48.2, "Debye_temperature_from_the_elastic_constants_in_K": 457, "least_lattice_thermal_conductivity_at_300_K_by_Cahill's_model_in_W/(m_K)": 1.13, "lattice_thermal_conductivity_at_300_K_by_Slack's_formula_in_W/(m_K)": 6.1}, "notes_on_the_results": {"notes": ["Sound, from the elastic constants by VASP's BEEF-vdW: in a polycrystal 5.92 km/s lengthwise and 3.19 in shear, from a bulk modulus of 175 GPa, a shear modulus of 82.8 GPa and a density of 8.14 g/cm³. Its acoustic impedance is 48.2 MRayl.", "The three waves' speeds in km/s are 5.28, 4.56 and 3.03 along a; 6.56, 3.03 and 3.03 along c. Over all directions they range from 2.30 to 6.59.", "Debye temperature: 457 K, from a mean speed of 3.48 km/s, which is over the single crystal's directions and weights the slowest waves most.", "Cahill's model gives 1.13 W/(m K) at 300 K for the conductivity that its lattice would have as a glass, which is roughly the least that it could have.", "Slack's formula gives 6.1 W/(m K) at 300 K, for 18 atoms in the primitive cell and a Grüneisen parameter of 1.75, which is only guessed from Poisson's ratio, 0.30. No scattering of phonons was calculated."]}, "run_times": {"this_calculation": ["The learned potential PET-OMat, finite-difference Hessian to precondition DFT's relaxation, 7 runs (36 atoms): 11 to 14 s each on 4 vCPUs (Intel Xeon), summing to 89 s.", "VASP, BEEF-vdW relaxation in a fixed cell for the elastic constants, 7 runs (36 atoms, 54 k-points, spin-polarised): from 12 min (2 steps) to 55 min (5 steps) on 32 vCPUs, summing to 4.0 h.", "Together these used 127 vCPU-hours."]}}